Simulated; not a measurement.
{"formula": "La2ZnPtO6", "space_group": "P2_1/c", "property": "point defect", "of": {"defect": "O vacancy", "site": ["O", "4e", 0.3462, 0.2106, 0.0475]}, "method": {"name": "r²SCAN supercell at one k-point, searched from several starting structures in PBEsol, corrected for its size, and set against HSE06's band edges", "program": "VASP 6.6.1, with our DFT code for the band edges and the permittivity, and pydefect 0.10.1 for the correction", "known_error": "Seven anion vacancies' levels were 0.6 eV from measured ones on average; formation energies were 0.5 eV off for Schottky and Frenkel pairs, nearly all in halides, and a like calculation of neutral oxygen vacancies was 0.8 eV off."}, "notes": ["The remaining notes are on the crystal's structure and ground state.", "The gap of an oxide of Zn, Cd, In or tetravalent Sn in r²SCAN is often half the real one."], "caution": "Some of these results are doubtful; see the notes after them.", "structure": {"cell": {"a": 5.591, "b": 5.7, "c": 9.703, "beta": 125.19}, "sites": [["La", "4e", 0.2607, 0.0494, 0.7495], ["Zn", "2a", 0, 0, 0], ["Pt", "2d", 0.5, 0, 0.5], ["O", "4e", 0.1648, 0.0213, 0.2525], ["O", "4e", 0.2553, 0.7037, 0.0464], ["O", "4e", 0.3462, 0.2106, 0.0475]], "relaxed_in": "r²SCAN", "starting_structure": "a calculated one from the Open Quantum Materials Database"}, "values": {"host_band_gap_eV": 3.35, "stable_charges": [2, 1, 0], "further_charges_may_be_stable": true, "transition_levels": [{"charges": "+2/+1", "above_valence_band_eV": 0.58, "below_conduction_band_eV": 2.77}, {"charges": "+1/0", "above_valence_band_eV": 1.13, "below_conduction_band_eV": 2.22}], "formation_energy_with_fermi_level_at_valence_band_top_eV": {"+2": -0.08, "+1": 0.5, "0": 1.63}, "formation_energy_with_fermi_level_in_mid_gap_eV": 1.63, "growth_for_these_energies": {"favours_the_defect": "most", "chemical_potentials_from_elements_at_0_K_eV": {"O": -1.37}, "in_equilibrium_with": ["solid ZnO from the Materials Project", "solid La₂Pt₂O₅ (structure by analogy)", "solid La₄PtO₇ (structure by analogy)"]}, "opposite_growth": {"chemical_potentials_from_elements_at_0_K_eV": {"O": -1.1}, "in_equilibrium_with": ["O₂ gas at 1000 K and 1 bar"], "adds_to_formation_energy_eV": 0.27}, "unpaired_electrons": {"+2": 0, "+1": 1, "0": 0}, "capture_of_a_carrier": {"charge_before": 1, "captures": "electron", "zero_phonon_line_eV": 2.22, "relaxation_energy_eV": 0.77, "mean_phonon_energy_meV": 41, "huang_rhys_factor": 19.0, "classical_barrier_to_nonradiative_capture_eV": 0.68, "emission_peak_if_radiative_eV": 1.45, "emission_width_at_300_K_eV": 0.51}}, "ground_state": {"method": "r²SCAN", "program": "our DFT code", "energy_above_hull_meV_per_atom": 0, "magnetic_order": "none"}, "notes_on_the_results": {"notes": ["Charges from +2 to 0 were calculated, in a supercell of 80 atoms whose images lie 11.2 Å apart. There, at one mean-value k-point, away from Γ, VASP relaxed eight defect structures with PBEsol, and then, with r²SCAN, the best at each charge that the defect held. A relaxation stops, often at its first step in the second functional, once it is predicted to gain under 4 meV more in the first or 8 meV in the second, and that gain is counted. One that runs out of steps may have up to 50 meV left. The size correction (after Kumagai and Oba) uses a static permittivity of 20 to 21 by axis. Of three sites it is on the one that is lowest at a charge of +2, by 0.05 and 0.06 eV in PBEsol. Its other charges were started only there, and on another site its levels may differ.", "Aligned by the mean electrostatic potential, HSE06's valence-band top lies 0.87 eV below r²SCAN's, and its conduction-band bottom 0.42 eV above r²SCAN's, whose gap is 2.06 eV with the supercell's settings. These values leave out spin–orbit coupling, which narrows the ground state's gap by 0.10 eV. Unless it is said below, a deep level stays put while those edges move, so its depth changes by that edge's shift.", "At a charge of +2, its nearest Pt (at first 2.03 Å away) moves about 0.05 Å outwards, its nearest Zn (at first 2.09 Å away) moves about 0.15 Å outwards, and its nearest La (at first 2.43 Å away) moves about 0.1 Å outwards. At a charge of +1, with one unpaired electron and 76% of the atoms' spin on one Pt and one O, its nearest Pt (at first 2.03 Å away) moves about 0.1 Å inwards, its nearest Zn (at first 2.09 Å away) moves about 0.15 Å outwards, and its nearest La (at first 2.43 Å away) moves about 0.1 Å outwards. At a charge of 0, its nearest Pt (at first 2.03 Å away) moves about 0.3 Å inwards, its nearest Zn (at first 2.09 Å away) moves about 0.1 Å outwards, and its nearest La (at first 2.43 Å away) moves by under 0.05 Å on average.", "At a charge of +1 the defect can capture an electron from the conduction-band bottom, which frees 2.22 eV. The atoms then move, by 4.4 amu^½ Å in mass-weighted distance, and give 0.77 eV to phonons, so the emission peaks at 1.45 eV. Of that relaxation, 0.21 eV is the correction for the cell's size, mostly for the ions' polarisation beyond it. The motion and its forces are only those within the cell. By the forces that set off that motion, the phonons' mean energy is 41 meV, and so the Huang–Rhys factor is 19. That makes the band 0.42 eV wide at half its height in the cold, and 0.51 eV at 300 K. The two states' parabolas cross 0.68 eV up, which is the classical barrier to capture without light. Any error in HSE06's gap passes into these energies. Stiff modes rule the phonons' mean energy, so the Huang–Rhys factor is a lower bound. The electron is taken from its band's edge, though by this method it first traps itself in this crystal, by 0.44 eV, which would lower the zero-phonon line by as much. In our tests in GaN, this method's emission peaks were 0.15 to 0.9 eV too low.", "No run was made at a negative charge, since the search stops where PBEsol shows no level of the defect's own for more electrons, so such a state isn't ruled out.", "O₂ is taken as no richer than at 1000 K and 1 bar, and all else is at 0 K. With the Fermi level less than 0.04 eV above the valence-band top its energy is below zero, so it would form until it had pushed the Fermi level back.", "The level (+2/+1) lies inside r²SCAN's own valence band, and would leave the gap if it moved with that edge to HSE06's. In such a compound of Pt, HSE06's gap may be too wide as well as too narrow, and the levels' depths err with it. The edges' error also passes into the formation energies of charged states, and of those with a shallow or localised carrier."]}, "run_times": {"this_property": ["Our DFT code, r²SCAN single point (20 atoms, 36 k-points): 14 s on 4 vCPUs (AMD EPYC).", "Our DFT code, HSE06 single point (20 atoms, 32 k-points): 90 s on 16 vCPUs (AMD EPYC).", "Our DFT code, r²SCAN single point with band energies (20 atoms, 72 k-points, bands at 4 k-points): 20 s on 4 vCPUs (AMD EPYC).", "Our DFT code, r²SCAN DFPT Γ-point phonons, permittivity and Born charges with their ground state (20 atoms, 75 k-points, further k-points of its own for the field's response): 84 s on 16 vCPUs (AMD EPYC).", "pydefect, finite-size charge corrections, 9 runs: 2 to 3 s each on 4 vCPUs (AMD EPYC), summing to 25 s.", "Its runs, timed or not, include those on the perfect crystal, and any on an element, but not those behind its hull of competing phases."]}}